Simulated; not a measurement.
{"formula": "MgNiSnO(PO4)2", "space_group": "Pnma", "property": "relaxed structure and formation energy", "method": {"name": "r²SCAN+U (U = 2.4 eV on Ni)", "program": "dft", "known_error": "On oxides and halides with a U in our tests, it missed measured formation enthalpies by 0.03 eV per atom and volumes by 1% on average. Its competing phases and elements may have used any of our builds. Put on one zero, their energies agreed within 0.13 meV per atom in nine of ten, but about one magnetic run in fifty ended in another state."}, "notes": ["A learned potential took the relaxation's first steps, and DFT finished it. No distortion of lower symmetry was looked for, except any that an order of spins or orbitals brings, so the crystal may be unstable against one.", "The values with spin–orbit coupling rest on a further run, with no atom moved and the spins started along c. All the others leave it out.", "The hull is built from a list of measured and predicted phases of these elements, in the same method. Most of those were relaxed by a learned potential and then loosely by DFT, which in a few left the potential's cell as it was.", "The energies of the metals with a U, and of O₂, F₂ and Cl₂, each have a shift that is fitted to measured formation enthalpies.", "A label such as P1 counts that element's sites, in the structure's order.", "In our tests on oxides of divalent Mn or Ni, the gap in r²SCAN with a U was mostly too narrow, by up to 1.8 eV.", "r²SCAN+U can choose the wrong magnetic order, or give one to a crystal that really has none."], "caution": "Some of these results are doubtful; see the notes after them.", "structure": {"cell": {"a": 14.292, "b": 6.359, "c": 7.527}, "sites": [["Mg", "4c", 0.1855, 0.25, 0.0371], ["Ni", "4a", 0, 0, 0], ["Sn", "4c", 0.1183, 0.25, 0.6412], ["P", "4c", 0.3102, 0.25, 0.6257], ["P", "4c", 0.428, 0.25, 0.145], ["O", "4c", 0.0654, 0.25, 0.8822], ["O", "4c", 0.2339, 0.25, 0.4767], ["O", "4c", 0.2503, 0.25, 0.7989], ["O", "4c", 0.4769, 0.25, 0.3247], ["O", "4c", 0.4989, 0.25, 0.9935], ["O", "8d", 0.133, 0.5454, 0.1138], ["O", "8d", 0.1392, 0.5636, 0.6248]], "relaxed_in": "r²SCAN+U (U = 2.4 eV on Ni)", "before_relaxation": {"source": "a calculated one from the Materials Project", "space_group": "Pnma", "cell": {"a": 14.351, "b": 6.418, "c": 7.71}, "sites": [["Mg", "4c", 0.1914, 0.25, 0.033], ["Ni", "4a", 0, 0, 0], ["Sn", "4c", 0.117, 0.25, 0.6445], ["P", "4c", 0.3098, 0.25, 0.6231], ["P", "4c", 0.4287, 0.25, 0.1467], ["O", "4c", 0.0665, 0.25, 0.8849], ["O", "4c", 0.2321, 0.25, 0.4789], ["O", "4c", 0.2519, 0.25, 0.7962], ["O", "4c", 0.4764, 0.25, 0.3241], ["O", "4c", 0.4995, 0.25, 0.9973], ["O", "8d", 0.1334, 0.5447, 0.1094], ["O", "8d", 0.1398, 0.565, 0.6249]]}}, "values": {"formation_energy_eV_per_atom": -2.301, "energy_above_hull_meV_per_atom": 73, "band_gap_eV": 3.55, "gap_is_direct": true, "least_direct_gap_eV": 3.55, "density_g_per_cm3": 3.96, "volume_Å3_per_atom": 12.22, "magnetic_order": "ferromagnetic", "kind_of_order_is_decided_in_this_method": false, "net_moment_μB_per_formula_unit": 2.0, "formation_energy_with_spin_orbit_eV_per_atom": -2.299, "band_gap_with_spin_orbit_eV": 3.55, "dimensions_of_bonding": 3, "is_polar": false, "nearest_neighbours_Å": {"P–O": 1.52, "Sn–O": 1.97, "Mg–O": 2.02, "Ni–O": 2.05}, "neighbours": {"Mg": "6 O (4 at 2.02 to 2.10 and 2 at 2.85 Å) [1 more O at 3.16 Å]", "Ni": "6 O (2 at 2.05, 2 at 2.09 and 2 at 2.10 Å) [NiO₆ octahedron, angles 76 to 104°]", "Sn": "6 O at 1.97 to 2.23 Å [SnO₆ octahedron, uneven bonds, angles 69 to 112°]", "P1 and P2": "4 O at 1.52 to 1.56 Å", "O1": "1 Sn at 1.97 Å, 2 Ni at 2.05 Å and 1 Mg at 2.07 Å", "O2 and O5": "1 P at 1.53 to 1.56 Å and 1 Sn at 1.99 to 2.06 Å (P–O–Sn 97 to 162°)", "O3": "1 P at 1.56 Å, 1 Mg at 2.02 Å and 1 Sn at 2.23 Å", "O4": "1 P at 1.52 Å and 2 Ni at 2.09 Å", "O6": "1 P at 1.54 Å, 1 Mg at 2.10 Å and 1 Ni at 2.10 Å", "O7": "1 P at 1.53 Å, 1 Sn at 2.02 Å (P–O–Sn 132°) and 1 Mg at 2.85 Å"}, "shortest_distances_of_other_pairs_Å": {"Mg–Ni": 3.1, "Mg–Sn": 3.13, "Ni–Ni": 3.18, "Ni–Sn": 3.56}, "lowest_mixture_of_other_formulas": [{"formula": "Mg2P2O7", "space_group": "P2_1/c", "share_of_atoms": 0.393, "formation_energy_eV_per_atom": -2.866, "structure_is_from": "the Materials Project"}, {"formula": "Ni3(PO4)2", "space_group": "P2_1/c", "share_of_atoms": 0.309, "formation_energy_eV_per_atom": -1.996, "structure_is_from": "the Materials Project"}, {"formula": "SnO2", "space_group": "P4_2/mnm", "share_of_atoms": 0.179, "formation_energy_eV_per_atom": -1.968, "structure_is_from": "the Materials Project"}, {"formula": "SnP2O7", "space_group": "P-1", "share_of_atoms": 0.119, "formation_energy_eV_per_atom": -2.341, "structure_is_from": "the Materials Project"}], "energy_above_that_mixture_meV_per_atom": 73}, "notes_on_the_results": {"notes": ["Another state ties with parallel spins, which are shown by convention.", "The lowest orders that were compared lie within 1 meV per magnetic atom of each other, so in this method the crystal would order only below about 10 K, if at all, unless other pairs of spins couple more strongly.", "Through its 6 O, Mg shares edges with 2 Ni, 1 Sn and 1 P, and corners with 2 Sn and 3 P. Through its 6 O, Ni shares edges with 2 Mg and 2 Ni, and corners with 2 Sn and 4 P. Through its 6 O, Sn shares edges with 1 Mg and 1 P, and corners with 2 Mg, 2 Ni and 3 P. Through its 4 O, P1 shares an edge with 1 Sn, and corners with 3 Mg and 2 Ni. Through its 4 O, P2 shares an edge with 1 Mg, and corners with 2 Ni and 3 Sn.", "The formation energy is relative to hcp Mg, Ni's fitted energy, grey Sn, black P (measured enthalpies usually start from red P or else from white P, which lies higher) and O₂'s fitted energy.", "No other structure of this formula was found to lie lower.", "The magnetic order is undecided, since the lowest states are too close to rank with confidence.", "Occupations of the d shells' natural orbitals, out of 1 for each spin, with U = 2.4 eV on Ni: Ni, majority 1.00 × 4, 0.99 and minority 1.00 × 2, 0.99, 0.14, 0.11.", "The band gap is direct, at Γ. Both edges of the gap belong to the majority spin."]}, "run_times": {"relaxation_and_ground_state": ["The learned potential PET-OMat, first guess at the structure, which DFT may not use (56 atoms): 11 s on 4 vCPUs (AMD EPYC).", "r²SCAN+U single point, 18 runs (spin-polarised): from 8 s (56 atoms, 8 k-points, light settings) to 2.0 min (56 atoms, 60 k-points) on 16 vCPUs, summing to 11 min.", "r²SCAN+U single point, 2 runs (56 atoms, 8 k-points, light settings): 25 s and 37 s (spin-polarised) on 4 vCPUs (Intel Xeon).", "r²SCAN+U relaxation (56 atoms, 18 k-points, spin-polarised, 7 steps): 29 s on 16 vCPUs (AMD EPYC).", "r²SCAN+U single point with band energies, 3 runs (56 atoms, spin-polarised): from 22 s (8 k-points, bands at 10 k-points) to 2.8 min (60 k-points, bands at 36 k-points) on 16 vCPUs, summing to 3.8 min.", "r²SCAN+U+SOC single point with band energies (56 atoms, 8 k-points, bands at 10 k-points): 2.1 min on 16 vCPUs (Intel Xeon).", "Together these used 4.7 vCPU-hours."]}}